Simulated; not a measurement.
{"formula": "GaAsO4", "space_group": "P3_121", "property": "the elastic constants, and the bulk, shear and Young's moduli", "method": {"name": "small strains, starting from the crystal as relaxed in r²SCAN+rVV10", "program": "our DFT code", "run_in": "r²SCAN+rVV10", "as_run": ["Our DFT code strained the relaxed crystal, in r²SCAN+rVV10."], "by_quantity": ["bulk modulus: r²SCAN+rVV10, Hill's mean"], "in_general": "The cell is strained slightly along each independent direction, its atoms are relaxed, and the elastic constants are read from the stresses, in the ground state's own method and magnetic order. The moduli are Hill's means for a dense polycrystal at 0 K. They say how a perfect crystal gives at first, and nothing of when it yields or breaks. Our DFT code, VASP or ABINIT gives the forces and stresses, and our own scripts fit the constants to them. Outside our DFT code they also relax the atoms, and they correct VASP's stress for its cutoff."}, "notes": ["Our DFT code strained the relaxed crystal, in r²SCAN+rVV10."], "values": {"bulk_modulus_in_GPa": 40, "shear_modulus_in_GPa": 23, "Young's_modulus_in_GPa": 57}, "structure": {"cell": {"a": 4.929, "c": 11.384}, "sites": [["Ga", "3a", 0.4471, 0, "1/3"], ["As", "3b", 0.4441, 0, "5/6"], ["O", "6c", 0.0707, 0.6762, 0.2849], ["O", "6c", 0.0903, 0.6988, 0.7966]], "relaxed_in": "r²SCAN+rVV10", "starting_structure": "a measured one from the Crystallography Open Database"}, "notes_on_the_results": {"notes": ["Elastic constants in GPa (atoms relaxed under strains of about 1%, x along a and y in the plane of a and b): C₁₁ = 57.0, C₁₂ = 25.3, C₁₃ = 26.0, C₃₃ = 109, C₄₄ = 27.3, C₁₄ = −2.5.", "A polycrystal, by Hill's mean: bulk modulus 40.4 GPa, shear modulus 22.5 GPa, Young's modulus 56.9 GPa, Poisson's ratio 0.27."]}, "run_times": {"this_calculation": ["Our DFT code, r²SCAN+rVV10 relaxation in a fixed cell for the elastic constants, 5 runs (18 atoms, 72 k-points): from 12 s (2 steps) to 40 s (6 steps) on 16 vCPUs, summing to 1.9 min."]}}